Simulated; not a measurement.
{"formula": "TiP3TeO12", "space_group": "R3c", "property": "magnetic ground state among collinear orders", "method": {"name": "r²SCAN", "program": "dft", "known_error": "On oxides and halides that come out as metals without a U in our tests, it told rightly whether a magnet has a net moment or is an antiferromagnet in 25 of 44, and gave moments to 32 of 38 that have no magnetic order. Its competing phases and elements may have used one too. Put on one zero, their energies agreed within 0.13 meV per atom in nine of ten, but about one magnetic run in fifty ended in another state."}, "notes": ["The values leave out spin–orbit coupling."], "structure": {"cell": {"a": 8.622, "c": 22.158}, "sites": [["Ti", "6a", 0, 0, 0.0019], ["P", "18b", 0.0025, 0.2899, 0.1091], ["Te", "6a", 0, 0, 0.2151], ["O", "18b", 0.0234, 0.1954, 0.0549], ["O", "18b", 0.0167, 0.188, 0.7712], ["O", "18b", 0.1581, 0.4458, 0.8341], ["O", "18b", 0.1707, 0.4699, 0.1193]], "relaxed_in": "r²SCAN", "starting_structure": "a calculated one from the Materials Project"}, "values": {"magnetic_order": "none", "kind_of_order_is_decided_in_this_method": true, "net_moment_μB_per_formula_unit": 0.0}, "ground_state": {"method": "r²SCAN", "program": "dft", "energy_above_hull_meV_per_atom": 53}, "notes_on_the_results": {"notes": ["No lower state came from starting with parallel or opposed spins.", "The ground state's Fermi level lies about 1.1 eV above a gap of about 0.7 eV, with 2 electrons between them for every 34 atoms, and about 1.1 eV below a gap of about 0.4 eV, with 2 holes between them for every 34 atoms."]}}